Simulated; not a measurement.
{"formula": "NaLa2PaN4", "space_group": "Fmm2", "property": "band gap", "method": {"name": "HSE06, without phonons or spin–orbit coupling, but for the values that name the coupling", "program": "dft", "known_error": "In our three tests on gaps that end in an empty f level, HSE06 without spin–orbit coupling lay 0 to 1.1 eV above the measured optical gap."}, "notes": ["The change that spin–orbit coupling makes to the gap is from HSE06 made self-consistent with it.", "Coordinates of k are in the reciprocal axes of the conventional cell.", "The remaining notes are on the crystal's structure and ground state.", "Few compounds of Pa have been made, so a missing competing phase is likelier than usual.", "The ground state's two gaps alone don't show whether spin–orbit coupling has inverted the bands."], "structure": {"cell": {"a": 7.166, "b": 10.622, "c": 7.155}, "sites": [["Na", "4a", 0, 0, 0], ["La", "8b", 0.25, 0.25, 0.2468], ["Pa", "4a", 0, 0, 0.485], ["N", "8c", 0, 0.2073, 0.497], ["N", "8d", 0.2347, 0, 0.2697]], "relaxed_in": "r²SCAN", "starting_structure": "a calculated one from the Alexandria database"}, "values": {"band_gap_eV": 1.1, "gap_type": "indirect", "valence_top_at": "zone-boundary point k = (1, 0, 0)", "conduction_bottom_at": "Γ", "least_direct_gap_eV": 1.38, "least_direct_gap_at": "Γ", "band_gap_with_spin_orbit_eV": 1.06, "least_direct_gap_with_spin_orbit_eV": 1.18}, "ground_state": {"method": "r²SCAN", "program": "dft", "energy_above_hull_meV_per_atom": 48, "band_gap_eV": 0.66, "band_gap_with_spin_orbit_eV": 0.43, "magnetic_order": "none"}, "run_times": {"this_property": ["HSE06 single point, 2 runs (8 atoms, 128 k-points): 34 to 95 s each on 16 vCPUs.", "HSE06+SOC single point with band energies (8 atoms, 128 k-points, bands at 1 k-point): 4.5 min on 16 vCPUs (AMD EPYC).", "Together these used 1.8 vCPU-hours."]}}